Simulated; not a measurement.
{"series": "Core levels after adsorption of ethyl compounds, EtX, on chlorinated rutile TiO₂(110), with 2.6 terminal Cl and 2.6 bridging Cl per nm²", "what_changes": "the head group X", "about": "These values are gathered from the members' own records, and the series may have further members that aren't given here. A pair of members is compared in the methods that have both. The methods disagree on it if two put it in opposite orders, each by more than any stated margin, and it's otherwise too close to tell if one is within that margin. Signs are counted likewise. A percentage is null where the mean size is within the margin. Agreement between methods doesn't show that they're right.", "quantities": [{"quantity": "shift of the named atom's line from the free molecule's, in eV", "methods_and_checks": ["Plane-wave PAW DFT in VASP 6.6.1, as the difference of total energies with and without a core hole, corrected on a surface for the hole's periodic images. Each functional takes the same structure, which r²SCAN+rVV10 in our DFT code relaxed, mostly from a learned potential's proposal. Each element's binding energies are tied to one measured line, so the functionals' agreement on their size shows little, and it's their changes between members that test them. The runs have a frozen core, and on our test molecules r²SCAN's 2p shifts of Al, Si, P and S were on average 6 to 7% larger than all-electron PySCF's, by up to 0.6 eV, and some metals' were off by as large a share or more. A small shift whose initial- and final-state parts nearly cancel can be off by a larger one. A member with unlike atoms of an element gives the sort that its note names. Unless the quantity names an element, that atom can be of another element from one member to the next, as the one that binds comes first. Outside metals each face has its own zero, its vacuum level, so a change of binding energy between faces includes that of their potentials, and spectra wouldn't show it as it stands. Members can differ in their site and coverage, and their own records have the known errors."], "members": [{"member": "EtOH", "note": "1s of O in EtOH, bonded to H and C, and to Ti of the surface; counted from free EtOH's O bonded to H and C; its own record has a doubt; its sort is unchecked against measurements", "r²SCAN": 0.39, "HSE06": 0.46, "PBEsol": 0.21}, {"member": "EtSH", "note": "2p3/2 of S in EtSH, bonded to H and C, and to Ti of the surface; counted from free EtSH's S bonded to H and C; its own record has a doubt; its sort is unchecked against measurements", "r²SCAN": 0.2, "HSE06": 0.28, "PBEsol": 0.06}], "agreement": {"margin": 0.1, "all methods": {"on_each_member's_sign": {"agree": 1, "disagree": 0, "too_close_to_tell": 1}, "on_each_pair's_order": {"agree": 1, "disagree": 0}}, "HSE06 against r²SCAN": {"on_each_member's_sign": {"agree": 2, "disagree": 0}, "on_each_pair's_order": {"agree": 1, "disagree": 0}, "mean_difference": 0.075, "mean_absolute_difference_as_percent_of_the_mean_size": 25.4, "mean_absolute_difference_in_changes_between_members_as_percent_of_their_mean_size": 5.3}, "PBEsol against r²SCAN": {"on_each_member's_sign": {"agree": 1, "disagree": 0, "too_close_to_tell": 1}, "on_each_pair's_order": {"agree": 1, "disagree": 0}, "mean_difference": -0.16, "mean_absolute_difference_as_percent_of_the_mean_size": 54.2, "mean_absolute_difference_in_changes_between_members_as_percent_of_their_mean_size": 21.1}}}, {"quantity": "C 1s binding energy from the clean face's vacuum level, in eV", "methods_and_checks": ["Plane-wave PAW DFT in VASP 6.6.1, as the difference of total energies with and without a core hole, corrected on a surface for the hole's periodic images. Each functional takes the same structure, which r²SCAN+rVV10 in our DFT code relaxed, mostly from a learned potential's proposal. Each element's binding energies are tied to one measured line, so the functionals' agreement on their size shows little, and it's their changes between members that test them. The runs have a frozen core, and on our test molecules r²SCAN's 2p shifts of Al, Si, P and S were on average 6 to 7% larger than all-electron PySCF's, by up to 0.6 eV, and some metals' were off by as large a share or more. A small shift whose initial- and final-state parts nearly cancel can be off by a larger one. A member with unlike atoms of an element gives the sort that its note names. Unless the quantity names an element, that atom can be of another element from one member to the next, as the one that binds comes first. Outside metals each face has its own zero, its vacuum level, so a change of binding energy between faces includes that of their potentials, and spectra wouldn't show it as it stands. Members can differ in their site and coverage, and their own records have the known errors."], "members": [{"member": "EtOH", "note": "1s of C in EtOH, bonded to 2 H, O and C; its own record has a doubt; its sort is unchecked against measurements", "r²SCAN": 292.57, "HSE06": 292.67, "PBEsol": 292.41}, {"member": "EtSH", "note": "1s of C in EtSH, bonded to 2 H, C and S; its own record has a doubt; its sort is unchecked against measurements", "r²SCAN": 291.22, "HSE06": 291.31, "PBEsol": 291.11}], "agreement": {"margin": 0.1, "all methods": {"on_each_member's_sign": {"agree": 2, "disagree": 0}, "on_each_pair's_order": {"agree": 1, "disagree": 0}}, "HSE06 against r²SCAN": {"on_each_member's_sign": {"agree": 2, "disagree": 0}, "on_each_pair's_order": {"agree": 1, "disagree": 0}, "mean_difference": 0.095, "mean_absolute_difference_as_percent_of_the_mean_size": 0.0, "mean_absolute_difference_in_changes_between_members_as_percent_of_their_mean_size": 0.7}, "PBEsol against r²SCAN": {"on_each_member's_sign": {"agree": 2, "disagree": 0}, "on_each_pair's_order": {"agree": 1, "disagree": 0}, "mean_difference": -0.135, "mean_absolute_difference_as_percent_of_the_mean_size": 0.0, "mean_absolute_difference_in_changes_between_members_as_percent_of_their_mean_size": 3.7}}}, {"quantity": "shift from the substrate's own line, of a surface atom that the species has changed, in eV", "methods_and_checks": ["Plane-wave PAW DFT in VASP 6.6.1, as the difference of total energies with and without a core hole, corrected on a surface for the hole's periodic images. Each functional takes the same structure, which r²SCAN+rVV10 in our DFT code relaxed, mostly from a learned potential's proposal. Each element's binding energies are tied to one measured line, so the functionals' agreement on their size shows little, and it's their changes between members that test them. The runs have a frozen core, and on our test molecules r²SCAN's 2p shifts of Al, Si, P and S were on average 6 to 7% larger than all-electron PySCF's, by up to 0.6 eV, and some metals' were off by as large a share or more. A small shift whose initial- and final-state parts nearly cancel can be off by a larger one. A member with unlike atoms of an element gives the sort that its note names. Unless the quantity names an element, that atom can be of another element from one member to the next, as the one that binds comes first. Outside metals each face has its own zero, its vacuum level, so a change of binding energy between faces includes that of their potentials, and spectra wouldn't show it as it stands. Members can differ in their site and coverage, and their own records have the known errors."], "members": [{"member": "EtOH", "note": "2p3/2 of surface Ti bonded to 5 O, and to O of the species; its own record has a doubt; its sort is unchecked against measurements. Its energy was slow to settle, probably as electrons drifted into a level that the hole pulls down, so every functional's value may include some or all of that transfer.", "HSE06": 0.11, "PBEsol": 0.11}, {"member": "EtSH", "note": "2p3/2 of surface Ti bonded to 5 O, and to S of the species; its own record has a doubt; its sort is unchecked against measurements. Its energy was slow to settle, probably as electrons drifted into a level that the hole pulls down, so every functional's value may include some or all of that transfer.", "HSE06": -0.21, "PBEsol": -0.1}]}]}